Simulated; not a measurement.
{"formula": "Sr5In3", "space_group": "P6_3/mcm", "property": "Bader charges", "method": {"name": "r²SCAN, with Bader's analysis of the density", "program": "our DFT code", "known_error": "In our tests on over 100 crystals, our DFT code's and VASP's mean charges of an element differed by 0.01 e in the median, and by about 0.3 e at most, in perchlorates, where our DFT code's match a calculation with all the electrons."}, "notes": ["A Bader charge is not an oxidation state: in a salt it's usually smaller, and in an alloy it also counts how the atoms share the space.", "Our own script averages the atoms' charges, and gives any maximum of the density on a bond between two like atoms of a non-metal or metalloid to those atoms."], "caution": "Some of these results are doubtful; see the notes after them.", "values": {"mean_charges_e": null}, "structure": {"cell": {"a": 10.217, "c": 7.017}, "sites": [["Sr", "4d", "1/3", "2/3", 0], ["Sr", "6g", 0.2685, 0, 0.25], ["In", "6g", 0.6075, 0, 0.25]], "relaxed_in": "r²SCAN", "starting_structure": "a calculated one from the Alexandria database"}, "ground_state": {"method": "r²SCAN", "program": "our DFT code", "energy_above_hull_meV_per_atom": 45, "magnetic_order": "antiferromagnetic"}, "notes_on_the_results": {"notes": ["A run for this analysis departs from the ground state's: a moment differs by 0.20 μB. So one of the two isn't converged, or they are in different states. For that reason its figures, which follow, don't count as the crystal's values.", "Bader charges, in e, as each element's mean: Sr +1.23 and In −2.04.", "The atoms' regions have mean volumes, in Å³, of: Sr 25.9 and In 62.5.", "The remaining notes are on the crystal's structure and ground state.", "Another structure of this formula, a measured one (COD 7222696) in space group I4/mcm, lies 34 meV per atom below the crystal.", "Only some starts reach its moments, and DFT often gives such a metal moments that the real one lacks, so this one's may not be real.", "In its magnetic order, a distortion strains the crystal by up to 0.2% and shifts atoms by up to 0.01 Å, which is averaged out in the structure that is given."]}, "run_times": {"this_property": ["Our DFT code, r²SCAN single point with Bader charges, 2 runs (32 atoms, 126 k-points, spin-polarised): 5.7 to 6.6 min each on 16 vCPUs (AMD EPYC)."]}}